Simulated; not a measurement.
{"formula": "Cu4AlS4", "space_group": "I-42m", "property": "Bader charges", "method": {"name": "r²SCAN, with Bader's analysis of the density", "program": "our DFT code", "known_error": "In our tests on over 100 crystals, our DFT code's and VASP's mean charges of an element differed by 0.01 e in the median, and by about 0.3 e at most, in perchlorates, where our DFT code's match a calculation with all the electrons."}, "notes": ["Sites are numbered by element in the order of the structure's list, and are given only where an element's atoms differ by 0.05 e or more.", "A Bader charge is not an oxidation state: in a salt it's usually smaller, and in an alloy it also counts how the atoms share the space.", "Our own script averages the atoms' charges, and gives any maximum of the density on a bond between two like atoms of a non-metal or metalloid to those atoms.", "Electrons between the atoms, as in an electride, count as an atom's unless the density has a maximum there."], "structure": {"cell": {"a": 5.358, "c": 10.637}, "sites": [["Cu", "4c", 0, 0.5, 0], ["Cu", "4e", 0, 0, 0.2521], ["Al", "2a", 0, 0, 0], ["S", "8i", 0.2473, 0.2473, 0.1255]], "relaxed_in": "r²SCAN", "starting_structure": "a calculated one from the Alexandria database"}, "values": {"mean_charges_e": {"Cu": 0.53, "Al": 2.34, "S": -1.11}, "charges_of_unlike_sites_e": {"Cu1": 0.49, "Cu2": 0.56}, "mean_basin_volumes_Å3": {"Cu": 13.3, "Al": 4.7, "S": 23.7}}, "ground_state": {"method": "r²SCAN", "program": "our DFT code", "energy_above_hull_meV_per_atom": 111, "magnetic_order": "none"}, "run_times": {"this_property": ["Our DFT code, r²SCAN single point with Bader charges (9 atoms, 600 k-points): 25 s on 4 vCPUs (Intel Xeon)."]}}